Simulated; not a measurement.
{"material": "amorphous Zn₆₉In₂₄W₇ oxide", "nominal_atomic_percent": {"In": 10.62, "O": 55.75, "W": 3.1, "Zn": 30.53}, "how_its_cells_were_made": "The learned potential PET-MAD-S 1.6 cooled 6 melts of about 97 atoms (starting temperature 2800 to 3300 K) at 61 to 210 K/ps, with its pressure corrected to DFT's, to 45% of their starting temperature, and then to 300 K in a few ps. VASP, in r²SCAN+rVV10 without spin, then relaxed each glass's atoms and volume at 0 K. Springs kept the hot anions from pairing. So fast a quench leaves more disorder than a real glass has, and the composition may really crystallise or unmix.", "cell": "Number 3 of 6. One cell's values scatter about the glass's.", "atoms_in_the_cell": {"In": 10, "O": 53, "W": 3, "Zn": 29}, "structure": {"method": "A learned potential's quench, last relaxed in r²SCAN+rVV10 by our DFT code.", "cubic_cell_side_angstrom": 10.744, "positions_angstrom": {"In": [[10.02, 8.01, 2.98], [2.51, 1.19, 0.08], [1.63, 5.53, 3.83], [2.99, 8.27, 6.8], [10.04, 5.75, 0.28], [10.6, 7.35, 6.1], [6.88, 2.59, 3.26], [3.7, 5.02, 6.63], [0.09, 9.01, 9.47], [10.47, 2.54, 2.59]], "O": [[10.42, 9.12, 4.8], [7.26, 3.57, 7.3], [6.12, 7.5, 0.48], [0.62, 7.3, 10.43], [7.82, 4.33, 4.15], [10.24, 2.87, 4.72], [4.91, 4.85, 5.04], [4.23, 3.52, 7.92], [1.36, 8.48, 2.43], [9.93, 5.43, 6.71], [2.08, 7.34, 5.23], [1.01, 8.12, 7.76], [8.73, 0.5, 6.82], [6.88, 10.21, 0.67], [0.7, 0.72, 2.94], [4.24, 0.19, 0.22], [6.45, 2.65, 10.34], [3.6, 1.87, 5.63], [3.58, 6.62, 7.99], [3.59, 10.02, 7.54], [6.21, 2.04, 5.13], [4.9, 8.96, 3.09], [0.77, 2.4, 0.66], [1.96, 1.82, 8.88], [0.99, 5.55, 1.62], [8.63, 5.83, 9.41], [3.46, 7.41, 10.5], [7.65, 9.11, 4.2], [1.13, 10.38, 10.5], [5.16, 7.82, 5.77], [9.08, 1.21, 10.15], [3.09, 10.26, 4.44], [1.11, 1.05, 6.06], [6.02, 4.25, 2.2], [8.75, 6.89, 1.64], [1.86, 4.45, 5.86], [5.4, 5.27, 9.83], [6.47, 6.72, 3.51], [10.12, 2.96, 7.99], [1.32, 4.81, 9.18], [3.29, 6.45, 2.85], [9.58, 9.41, 1.5], [8.76, 8.99, 9.47], [5.96, 8.0, 8.55], [3.4, 3.23, 0.29], [6.45, 0.45, 8.3], [8.65, 7.99, 6.67], [5.64, 10.29, 5.56], [8.43, 1.78, 2.24], [1.72, 3.5, 3.22], [5.06, 1.12, 3.0], [10.41, 6.28, 4.17], [9.18, 4.12, 1.3]], "W": [[4.52, 0.67, 4.7], [5.11, 7.04, 9.86], [6.07, 8.26, 4.29]], "Zn": [[5.17, 3.75, 0.6], [4.86, 5.46, 3.23], [7.83, 5.36, 2.43], [8.75, 9.68, 5.75], [0.04, 2.07, 9.58], [8.25, 2.8, 0.29], [0.67, 4.35, 7.42], [7.94, 8.45, 0.59], [6.53, 4.14, 5.62], [2.54, 0.87, 7.35], [8.35, 0.05, 8.77], [0.69, 10.15, 1.6], [8.2, 7.39, 8.38], [2.81, 3.59, 9.17], [5.24, 10.24, 1.68], [5.94, 3.58, 8.7], [2.07, 7.13, 1.18], [5.5, 9.7, 7.58], [1.64, 2.64, 4.97], [5.91, 0.74, 10.14], [1.87, 6.63, 9.05], [0.96, 10.55, 4.58], [10.07, 1.83, 6.39], [8.61, 0.24, 1.13], [8.82, 4.46, 8.09], [9.52, 4.65, 4.98], [7.07, 1.59, 6.79], [2.88, 8.31, 3.64], [1.91, 3.94, 1.25]]}}, "density": {"method": "The volume that VASP's r²SCAN+rVV10 gave after the learned potential's quench.", "known_error": "It was 4% from the measured density (root mean square) in 45 oxide glasses and dense films.", "g_per_cm3": 5.95}, "thermal_conductivity": {"method": "Calculated by the harmonic theory of Allen and Feldman, in r²SCAN+rVV10 without spin, by our plane-wave PAW DFT code. That relaxed the cell's atoms again at its volume, to 0.003 eV/Å, and found its force constants by perturbation theory, at 500 eV and Γ. They were interpolated to 4×4×4 wavevectors, with the long-ranged forces of the Born charges. A mode's diffusivity sums its couplings to the others by the heat flux, and we gave that sum's delta function a Gaussian's standard deviation of 0.94 meV, which is four spacings of the lower half of the modes. The modes have Bose–Einstein statistics, and the structure is frozen at every temperature. Anharmonicity, the long free paths of sound waves, any electrons' heat and a film's interfaces are left out.", "known_error": "It usually reads low, and it failed its check on films. For about 55 bulk oxide glasses at room temperature, it gave a median 0.8 of the measured value, and 0.65 to 1.1 for eight in ten. About a quarter of those were measured as diffusivities, which we multiplied by our own heat capacities. For 19 oxide and nitride films the median was 0.8 too, but that range was 0.5 to 1.6, and it predicted the changes between one laboratory's films no better than assuming none. In–Zn and In–Ga–Zn oxides read 0.45 to 0.75, and no oxide of Hf or Zr could be checked. Other temperatures are nearly unchecked, and the cold values can be much lower still, as Si₃N₄'s was at 100 K.", "at_300_k_w_per_m_k": 0.662, "along_x_y_and_z_at_300_k_w_per_m_k": [0.623, 0.675, 0.688], "by_temperature_w_per_m_k": {"100 K": 0.415, "150 K": 0.52, "200 K": 0.587, "250 K": 0.632, "300 K": 0.662, "400 K": 0.698, "500 K": 0.718, "600 K": 0.729}}, "dielectric_response": {"method": "Perturbation theory in r²SCAN+rVV10 by our DFT code, on a shifted 2×2×2 mesh, with the ions' part from the harmonic modes at Γ. One soft mode can dominate that part in a cell.", "known_error": "These weren't themselves checked against measurements. In 356 oxide cells both constants were a median 2% above those of a method in VASP, whose static constant erred by about 25% against measured oxides. That one was 1.6 to 1.8 times too high for five of nine films with much La or Zr, and only 0.4 to 0.6 of the four highest measured constants, those of Nb₂O₅, SrTa₂O₆, LaLuO₃ and a bismuth borate.", "electronic_dielectric_constant": 4.22, "static_dielectric_constant": 13.1, "mean_born_charges_e": {"In": 3.14, "O": -2.02, "W": 4.8, "Zn": 2.12}}, "notes_on_the_results": {"remarks": ["1 of the 6 melts showed Bragg peaks at first, and ended amorphous only when cooled again, faster."]}, "run_times": ["r²SCAN+rVV10 relaxation, perturbation theory with a field and Allen–Feldman sums in our DFT code (95 atoms): 587 s on 16 vCPUs (AMD EPYC)."]}